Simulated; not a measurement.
{"formula": "Y2Cu3ZnAl4", "space_group": "P-4m2", "property": "plasma frequency and Fermi velocity", "method": {"name": "r²SCAN", "program": "The DFT code and BoltzTraP2 26.3.1", "known_error": "In our tests on 28 metals, its plasma frequencies missed the measured ones by 13% in the median and were mostly too high, most of all in the magnets Fe and FeSn, at 1.7 and 2.6 times the measured."}, "notes": ["BoltzTraP2 interpolated the bands from 1887 irreducible k-points. The sums over the Fermi surface are at 300 K, without spin–orbit coupling. The plasma frequency is Drude's, unscreened. All electrons are taken to have one mean free path λ, which isn't calculated. Correlations that make electrons heavier are left out."], "values": {"plasma_frequency_eV": 5.5, "rms_fermi_velocity_1e5_m_per_s": 7.02, "resistivity_times_mean_free_path_1e-16_ohm_m2": 12.0, "lowest_plasma_frequency_eV": 4.96, "highest_plasma_frequency_eV": 5.75, "resistivity_times_mean_free_path_along_best_axis_1e-16_ohm_m2": 11.0, "resistivity_times_mean_free_path_along_worst_axis_1e-16_ohm_m2": 14.8}, "structure": {"cell": {"a": 4.124, "c": 10.203}, "sites": [["Y", "2g", 0, 0.5, 0.2506], ["Cu", "1a", 0, 0, 0], ["Cu", "2g", 0, 0.5, 0.6313], ["Zn", "1b", 0.5, 0.5, 0], ["Al", "1c", 0.5, 0.5, 0.5], ["Al", "1d", 0, 0, 0.5], ["Al", "2g", 0, 0.5, 0.8634]], "relaxed_in": "r²SCAN", "starting_structure": "a calculated one from the Alexandria database"}, "ground_state": {"method": "r²SCAN", "program": "dft", "energy_above_hull_meV_per_atom": 33, "magnetic_order": "none"}, "notes_on_the_results": {"notes": ["The plasma frequency is 5.75 eV in the ab plane and 4.96 along c, with a root mean square of 5.50. On their own k-mesh, these sums have 0.41 states per eV and atom at the Fermi level.", "The resistivity times λ is 11.0 × 10⁻¹⁶ Ω m² in the ab plane and 14.8 along c, with a harmonic mean of 12.0."]}, "run_times": {"this_property": ["r²SCAN single point with band energies (10 atoms, 256 k-points, bands at 50 k-points): 19 s on 4 vCPUs (AMD EPYC).", "r²SCAN single point with band energies, 9 runs (10 atoms, 256 k-points): from 11 s (bands at 126 k-points) to 28 s (bands at 944 k-points) on 16 vCPUs (AMD EPYC), summing to 3.1 min.", "BoltzTraP2, band interpolation and Boltzmann transport, 5 runs (10 atoms, 6 bands): from 7 s (126 irreducible k-points) to 39 s (1,887 irreducible k-points) on 4 vCPUs (Intel Xeon), summing to 85 s.", "Together these used 56 vCPU-minutes."]}}